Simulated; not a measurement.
{"formula": "NiPS3", "space_group": "R-3", "property": "magnetic ordering temperature, exchange couplings and magnons", "method": {"name": "r²SCAN linear response, with a classical Monte Carlo", "program": "The DFT code and UppASD 6.0.2"}, "notes": ["The spins are turned slightly, with all the electrons free to relax, and the energy is mapped on E = −Σ J e·e over pairs of unit vectors, so a positive J favours parallel spins.", "The Curie–Weiss temperature is much rougher than an ordering temperature, and can have the wrong sign where couplings compete.", "A coupling's neighbours are the number of such pairs that an atom of its first site has, on average.", "With the same couplings, quantum spins S would have mean-field and Curie–Weiss temperatures (S + 1)/S times as large as these classical ones.", "The remaining notes are on the crystal's structure and ground state.", "Without a U, the gap in r²SCAN+rVV10 of a compound with moments on an open d shell can be several times too narrow.", "r²SCAN+rVV10 can choose the wrong magnetic order, or give one to a crystal that really has none."], "caution": "Some of these results are doubtful; see the notes after them.", "structure": {"cell": {"a": 5.807, "c": 19.025}, "sites": [["Ni", "6c", 0, 0, 0.1666], ["P", "6c", 0, 0, 0.4431], ["S", "18f", 0.0001, 0.3424, 0.4198]], "relaxed_in": "r²SCAN+rVV10", "starting_structure": "a calculated one from the Open Quantum Materials Database"}, "values": {"neel_temperature_K": 106, "mean_field_temperature_K": 211, "curie_weiss_temperature_K": -142, "model_keeps_the_order": true, "magnon_bandwidth_meV": 65, "fastest_magnon_speed_km_per_s": 39, "mean_spins_with_what_they_induce_μB": {"Ni": 1.9}, "chief_couplings": [{"pair": "Ni–Ni", "distance_Å": 3.35, "neighbours": 3, "spins": "33% opposed", "J_meV": 4.5}, {"pair": "Ni–Ni", "distance_Å": 5.81, "neighbours": 6, "spins": "67% opposed", "J_meV": 0.7}, {"pair": "Ni–Ni", "distance_Å": 6.71, "neighbours": 3, "spins": "opposed", "J_meV": -16.8}, {"pair": "Ni–Ni", "distance_Å": 7.17, "neighbours": 9, "spins": "44% opposed", "J_meV": {"from": -0.1, "to": -0.05}}, {"pair": "Ni–Ni", "distance_Å": 8.6, "neighbours": 3, "spins": "67% opposed", "J_meV": -0.7}, {"pair": "Ni–Ni", "distance_Å": 8.6, "neighbours": 3, "spins": "67% opposed", "J_meV": 0.0}, {"pair": "Ni–Ni", "distance_Å": 10.06, "neighbours": 6, "spins": "67% opposed", "J_meV": -0.41}]}, "measured": ["Measured on NiPS3 (C2/m): Curie-Weiss temperature -712 K.", "Measured on NiPS3 (C2/m): Néel temperature 155 K (31P NMR).", "Measured on NiPS3 (C2/m): Néel temperature 155 K (approximate)."], "ground_state": {"method": "r²SCAN+rVV10", "program": "dft", "energy_above_hull_meV_per_atom": 0, "magnetic_order": "antiferromagnetic"}, "notes_on_the_results": {"notes": ["In this calculation it is an insulator. The moment on S (0.12 μB) counts as induced, and not as a spin. Induced moments are by Hirshfeld's partitioning.", "All of one atom's couplings add up to: Ni +54.6 meV. In such a sum each counts as positive where it favours this order. The model fades them out between 7 and 14 Å, and each sum is of the faded ones, though the chief couplings are given whole. In the model, parallel spins lie 46 meV per spin above this order, with the structure held.", "In the model this order is stable against every small turn, so no spiral, canting or other order lies lower.", "In one direction its order has next to no stiffness, since its layers or chains are hardly coupled or since couplings cancel, and a lone layer or chain of such spins never quite orders. So the Monte Carlo's figure is only an estimate: the temperature at which the order spreads across the finite sample that was simulated, or across one of its layers. Whether and where the real crystal orders would depend on its anisotropy and on quantum fluctuations, which are left out.", "The magnons are from linear spin-wave theory without anisotropy. The long waves' speed in the slowest direction couldn't be settled.", "The response is on a k-mesh of 60 points, with a smearing of 0.05 eV.", "For Cr, Mn, Fe and Ni, r²SCAN's couplings are usually too strong (judging by Alaei et al., arXiv:2504.15764). Classical spins order too low, which partly hides that in the temperature."]}, "run_times": {"this_property": ["r²SCAN single point (20 atoms, 40 k-points, spin-polarised, light settings): 7 s on 16 vCPUs (AMD EPYC).", "r²SCAN single point with exchange couplings (20 atoms, 60 k-points, spin-polarised): 5.2 min on 16 vCPUs (Intel Xeon).", "UppASD, classical Heisenberg Monte Carlo temperature scan with the model's ground state and spin waves (4 spins and 256 couplings per cell, supercells of some thousands of spins): 3.2 min on 2 vCPUs (AMD EPYC).", "Together these used 91 vCPU-minutes."]}}